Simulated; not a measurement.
{"formula": "Zr2Cu3Zn9", "space_group": "Cmcm", "property": "Bader charges", "method": {"name": "r²SCAN, with Bader's analysis of the density", "program": "our DFT code", "known_error": "In our tests on over 100 crystals, our DFT code's and VASP's mean charges of an element differed by 0.01 e in the median, and by about 0.3 e at most, in perchlorates, where our DFT code's match a calculation with all the electrons."}, "notes": ["Sites are numbered by element in the order of the structure's list, and are given only where an element's atoms differ by 0.05 e or more.", "A Bader charge is not an oxidation state: in a salt it's usually smaller, and in an alloy it also counts how the atoms share the space.", "Our own script averages the atoms' charges, and gives any maximum of the density on a bond between two like atoms of a non-metal or metalloid to those atoms.", "Electrons between the atoms, as in an electride, count as an atom's unless the density has a maximum there."], "structure": {"cell": {"a": 12.458, "b": 7.466, "c": 8.74}, "sites": [["Zr", "8g", 0.1561, 0.1557, 0.25], ["Cu", "4a", 0, 0, 0], ["Cu", "8e", 0.3172, 0, 0], ["Zn", "4c", 0, 0.8615, 0.25], ["Zn", "8f", 0, 0.3342, 0.0495], ["Zn", "8g", 0.1052, 0.5401, 0.25], ["Zn", "16h", 0.1664, 0.1799, 0.5867]], "relaxed_in": "r²SCAN", "starting_structure": "a calculated one from the Alexandria database"}, "values": {"mean_charges_e": {"Zr": 1.49, "Cu": -0.46, "Zn": -0.18}, "charges_of_unlike_sites_e": {"Zn1": -0.19, "Zn2": -0.15, "Zn3": -0.12, "Zn4": -0.21}, "mean_basin_volumes_Å3": {"Zr": 15.4, "Cu": 14.1, "Zn": 14.4}}, "ground_state": {"method": "r²SCAN", "program": "our DFT code", "energy_above_hull_meV_per_atom": 24, "magnetic_order": "none"}, "run_times": {"this_property": ["Our DFT code, r²SCAN single point with Bader charges (28 atoms, 240 k-points): 77 s on 16 vCPUs (Intel Xeon)."]}}